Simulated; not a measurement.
{"formula": "NH4NaSO4·2H2O", "space_group": "P2_12_12_1", "property": "surface energy and band edges", "of": {"face": "(1 0 1)", "termination": "H (out of H5NaO2), with H (out of HO) at 0.34 Å, N at 0.73 Å, H at 1.10 Å, H2O at 1.46 Å, O (out of HO) at 1.63 Å, H4NaO2 (out of H5NaO2) at 1.89 Å and O at 2.08 Å beneath it as cut"}, "method": {"name": "r²SCAN+rVV10 on a slab, with HSE06 for the band edges that are marked so", "program": "dft", "known_error": "In our tests on ten faces, ionisation energies were on average 0.4 eV off in HSE06 and 0.8 in r²SCAN, and up to 1.1 and 1.7 too low (MgO), and seven faces' affinities 0.3 and 0.4 eV off on average, and up to 0.9 and 1.2; the surface energy is untested."}, "notes": ["The band edges are the crystal's own, and leave out the face's states in the gap.", "Layers, chains or molecules can stay where the learned potential left them, with forces under the limit, so the outer atoms' moves are unsure.", "The cut isn't flat, but goes round some atoms.", "The cut breaks 5.3 Na–O (2.32 to 2.37 Å) bonds per nm², besides 5.3 H···O (1.82 to 1.86 Å) hydrogen bonds, for the two new faces together.", "The slab is bare and stoichiometric. A learned potential (PET-OMat) chose its cut and starting positions, from which r²SCAN+rVV10 relaxed it, with its middle held. A reconstruction may have been missed.", "The remaining notes are on the crystal's structure and ground state.", "The gap in r²SCAN+rVV10 is typically 20 to 30% too narrow, by our tests."], "caution": "Some of these results are doubtful; see the notes after them.", "structure": {"cell": {"a": 6.193, "b": 8.011, "c": 12.637}, "sites": [["Na", "4a", 0.0813, 0.2315, 0.4873], ["N", "4a", 0.1362, 0.1451, 0.1568], ["H", "4a", -0.0011, 0.7203, 0.3418], ["H", "4a", 0.1267, 0.6001, 0.824], ["H", "4a", 0.1385, 0.077, 0.0876], ["H", "4a", 0.1407, 0.0665, 0.2215], ["H", "4a", 0.1601, 0.4724, 0.9133], ["H", "4a", 0.2066, 0.7675, 0.1981], ["H", "4a", 0.2324, 0.4066, 0.6527], ["H", "4a", 0.2339, 0.7746, 0.6578], ["S", "4a", 0.1235, 0.1071, 0.884], ["O", "4a", 0.0731, 0.5828, 0.6828], ["O", "4a", 0.1088, 0.2668, 0.9403], ["O", "4a", 0.1406, 0.9677, 0.9607], ["O", "4a", 0.1718, 0.592, 0.8977], ["O", "4a", 0.1833, 0.8939, 0.3133], ["O", "4a", 0.1955, 0.6985, 0.1347]], "relaxed_in": "r²SCAN+rVV10", "starting_structure": "a calculated one from the Materials Project", "slab": {"atoms": 204, "thickness_A": 16.7, "surface_cell": {"a": 8.01, "b": 14.07, "gamma": 90.0}}}, "values": {"surface_energy_J_per_m2": 0.34, "ionisation_energy_eV": 6.32, "electron_affinity_eV": 0.62, "ionisation_energy_hse06_eV": 7.18, "electron_affinity_hse06_eV": 0.15, "gap_at_face_eV": 5.37, "filled_surface_states_above_valence_top_eV": 0.21, "empty_surface_states_below_conduction_bottom_eV": 0.13, "tensile_surface_stress_averaged_over_directions_N_per_m": 0.2, "outer_atoms_move_out_from_slab_middle_A": {"H": -0.11}}, "ground_state": {"method": "r²SCAN+rVV10", "program": "dft", "energy_above_hull_meV_per_atom": 1, "magnetic_order": "none"}, "notes_on_the_results": {"notes": ["The lowest of the face's empty states lies only 0.74 eV under the vacuum level, and so may reach well outside the face."]}, "run_times": {"this_property": ["The learned potential PET-OMat, first guess at the structure, which DFT may not use (68 atoms): 30 s on 4 vCPUs (AMD EPYC).", "The learned potential PET-OMat, screening and relaxations of candidate slabs, 6 runs: from 12 s (at most 128 atoms) to 19 min (at most 200 atoms, 4 faces) on 16 vCPUs, summing to 40 min.", "r²SCAN+rVV10 relaxation in a fixed cell, 9 runs (cell with vacuum): from 31 s (68 atoms, 6 k-points, 6 steps) to 3.0 min (204 atoms, 4 k-points, 18 steps) on 16 vCPUs, summing to 12 min.", "r²SCAN+rVV10 single point, 16 runs: from 10 s (68 atoms, 4 k-points, cell with vacuum) to 60 s (204 atoms, 6 k-points, cell with vacuum) on 16 vCPUs, summing to 6.8 min.", "r²SCAN+rVV10 single point with band energies, 6 runs: from 12 s (68 atoms, 18 k-points, bands at 1 k-point) to 3.1 min (204 atoms, 6 k-points, bands at 14 k-points, cell with vacuum) on 16 vCPUs, summing to 7.9 min.", "HSE06 single point with band energies (68 atoms, 12 k-points, bands at 1 k-point): 34 s on 16 vCPUs (AMD EPYC).", "HSE06 single point, 4 runs (cell with vacuum): from 25 s (68 atoms, 4 k-points) to 67 s (136 atoms, 2 k-points) on 16 vCPUs (AMD EPYC), summing to 2.9 min.", "Together these used 19 vCPU-hours.", "These runs were for 5 cuts of its faces together."]}}